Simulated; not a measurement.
{"formula": "Sr2V3O8", "space_group": "C2/m", "property": "orbital make-up of the electronic states", "method": {"name": "r²SCAN+U (U = 1 eV on V), with Löwdin's projections of the states", "program": "our DFT code", "known_error": "In our tests on eleven compounds of Cr to Ni, VASP's U, which acts on other orbitals than our DFT code's, gave the d states 1 to 9 points more of the valence edge, in one made the lowest empty state another band's, and moved the d states' centre up by up to 0.4 eV and the anion's p down by up to 0.6 in the five where those were compared, while another choice of orbitals often changes a share by 10 to 60% of itself."}, "notes": ["Our DFT code projects the states on free atoms' orbitals, made orthogonal by Löwdin's method, and our own script averages over energy, so counts and shares are approximate.", "A shell's centre is the mean energy of the middle 80% of its filled states, over all its element's atoms, and its marks are the means around their 10% and 90% points. Its count includes its share of the bonds, so a formally empty shell has one too.", "What a shell has below the lowest energy that is counted, as in the 2s bands of N, O and F, is left out, so its count can be short.", "Energies are from the valence-band top, and states are counted down to −12 eV. A shell may have gaps between its marks, so its centre is a mean and needn't be a level. Weight in a distant band can pull a mark far out, and the centre too.", "The U lowers the filled states of the shell that it acts on and raises the empty ones, so these figures depend on its size.", "The shares of the highest filled and the lowest empty state are means over any states that are degenerate with them. Those within 0.3 eV can differ, since a flatter band nearby can outweigh that state.", "The rest of the states lies in shells that aren't named, such as most elements' outer s, or in no orbital, as between the atoms. Most metals' empty p shells aren't projected on, so their neighbours' counts and shares take in part of that weight.", "The empty d shell of Sr is projected on for the shares, and not for the counts.", "The d shell of Sr is wide enough to take in part of the neighbours' states, so its weight in the filled states can be too high.", "The remaining notes are on the crystal's structure and ground state.", "r²SCAN+U can choose the wrong magnetic order, or give one to a crystal that really has none.", "A U can give moments to a compound with one d electron that really has none, as it does the metal SrVO₃, and VO₂, whose ions really pair."], "caution": "The crystal's structure or ground state is in some doubt; see the notes after the results.", "values": {"filled_shells": {"V 3d": {"electrons_per_atom": 2.9, "centre_eV": -3.45, "lower_mark_eV": -5.4, "upper_mark_eV": -0.2}, "O 2p": {"electrons_per_atom": 5.0, "centre_eV": -3.52, "lower_mark_eV": -5.2, "upper_mark_eV": -1.9}}, "shares_within_0.3_eV_of_the_valence_band_top_percent": {"V 3d": 71, "O 2p": 26, "Sr 4d": 1, "the rest": 2}, "shares_within_0.3_eV_of_the_conduction_band_bottom_percent": {"V 3d": 78, "O 2p": 19, "Sr 4d": 2, "the rest": 2}, "shares_of_the_highest_filled_state_percent": {"V 3d": 64, "O 2p": 32, "Sr 4d": 1, "the rest": 3}, "shares_of_the_lowest_empty_state_percent": {"V 3d": 78, "O 2p": 18, "Sr 4d": 3, "the rest": 1}, "other_spins_edge_below_the_valence_band_top_eV": 1.6, "other_spins_edge_above_the_conduction_band_bottom_eV": 0.68, "top_and_bottom_have_opposite_spins": false}, "structure": {"cell": {"a": 11.706, "b": 6.298, "c": 4.934, "beta": 110.93}, "sites": [["Sr", "4i", 0.2774, 0, 0.8377], ["V", "2a", 0, 0, 0], ["V", "4h", 0, 0.2707, 0.5], ["O", "4i", 0.096, 0, 0.3867], ["O", "4i", 0.3999, 0, 0.5292], ["O", "8j", 0.0959, 0.2153, 0.8792]], "relaxed_in": "r²SCAN+U (U = 1 eV on V)", "starting_structure": "a guess, made by putting other elements into another crystal's structure, and relaxing or resizing it with learned potentials"}, "ground_state": {"method": "r²SCAN+U", "program": "our DFT code", "energy_above_hull_meV_per_atom": 71, "magnetic_order": "ferromagnetic", "kind_of_order_is_decided_in_this_method": false}, "notes_on_the_results": {"notes": ["The remaining notes are on the crystal's structure and ground state.", "The magnetic order is undecided, since the lowest states are too close to rank with confidence.", "The gap depends on the order: in r²SCAN+U and on the same k-points, another state, with opposed spins and no net moment, has a gap that is 0.06 eV wider.", "The electrons with a U may settle in several states, and this is the lowest that a search found in this cell."]}, "run_times": {"this_property": ["Our DFT code, r²SCAN+U single point with density of states, 2 runs (13 atoms, 150 k-points, 1,200-point k-mesh for the density of states, spin-polarised): 37 to 46 s each on 16 vCPUs (AMD EPYC).", "Of these, the runs added for the analysis of the shells (methods run: r²SCAN+U) used 9.9 vCPU-minutes.", "Of these, the runs added for the analysis of the band edges (methods run: r²SCAN+U) used 12 vCPU-minutes.", "A calculation may also rest on runs that weren't added for it."]}}